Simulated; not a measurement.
{"formula": "Cs2SrPa2O7", "space_group": "I4/mmm", "property": "relaxed structure and formation energy", "method": {"name": "r²SCAN", "program": "dft", "known_error": "On compounds of Pa to Cm in our tests, with or without rVV10, it missed over 50 measured formation enthalpies by 0.07 to 0.08 eV per atom and 147 volumes by 2.2% on average. Its competing phases and elements may have used any of our builds. Put on one zero, their energies agreed within 0.13 meV per atom in nine of ten, but about one magnetic run in fifty ended in another state."}, "notes": ["A learned potential took the relaxation's first steps, and DFT finished it. No distortion of lower symmetry was looked for, except any that an order of spins or orbitals brings, so the crystal may be unstable against one.", "The values with spin–orbit coupling rest on a further run, with no atom moved. All the others leave it out. With Pa to Cm we haven't tested the coupling's effect on the formation energy against measurement, and it can differ much between functionals and between programs.", "The hull is built from a list of measured and predicted phases of these elements, in the same method. Most of those were relaxed by a learned potential and then loosely by DFT, which in a few left the potential's cell as it was.", "In our tests the cohesive energies of Th to Cm missed by up to 1 eV per atom.", "A label such as O1 counts that element's sites, in the structure's order.", "The formation energy is relative to bcc Cs, fcc Sr (ferromagnetic in r²SCAN, unlike the real metal; the moments lower that metal by about 8 meV per Sr atom), tetragonal Pa and O₂ molecules.", "Few compounds of Pa have been made, so a missing competing phase is likelier than usual.", "Protactinium has no stable isotope, so this crystal is radioactive.", "Where empty 5f levels set the gap, that in r²SCAN can be far narrower than a hybrid functional's, and we haven't tested it against measurement.", "With spin–orbit coupling a gap in r²SCAN is usually too narrow, so it needn't be nearer the real one than the gap without."], "values": {"formation_energy_eV_per_atom": -3.269, "energy_above_hull_meV_per_atom": 0, "cohesive_energy_eV_per_atom": 6.25, "band_gap_eV": 3.51, "gap_is_direct": true, "least_direct_gap_eV": 3.51, "density_g_per_cm3": 6.66, "volume_Å3_per_atom": 19.28, "magnetic_order": "none", "formation_energy_with_spin_orbit_eV_per_atom": -3.287, "band_gap_with_spin_orbit_eV": 3.04, "least_direct_gap_with_spin_orbit_eV": 3.11, "dimensions_of_bonding": 3, "is_polar": false, "nearest_neighbours_Å": {"Pa–O": 2.03, "Sr–O": 2.88, "Cs–O": 3.1}, "neighbours": {"Cs": "9 O (1 at 3.10, 4 at 3.14 and 4 at 3.53 Å)", "Sr": "12 O (8 at 2.88 and 4 at 3.12 Å) [SrO₁₂ cuboctahedron]", "Pa": "6 O (1 at 2.03, 1 at 2.17 and 4 at 2.22 Å) [PaO₆ octahedron, angles 82 to 98°]", "O1": "2 Pa at 2.17 Å (180° apart) and 4 Sr at 3.12 Å", "O2": "1 Pa at 2.03 Å and 5 Cs (1 at 3.10 and 4 at 3.14 Å)", "O3": "2 Pa at 2.22 Å (164° apart), 2 Sr at 2.88 Å and 2 Cs at 3.53 Å"}, "shortest_distances_of_other_pairs_Å": {"Sr–Pa": 3.79, "Cs–Pa": 3.97}, "lowest_mixture_of_other_formulas": [{"formula": "CsPaO3", "space_group": "Fd-3m", "share_of_atoms": 0.417, "formation_energy_eV_per_atom": -3.303, "structure_is_from": "our own calculations"}, {"formula": "Cs3Sr2PaO6", "space_group": "C2/m", "share_of_atoms": 0.333, "formation_energy_eV_per_atom": -2.754, "structure_is_from": "Alexandria"}, {"formula": "SrPa2O6", "space_group": "C2/m", "share_of_atoms": 0.25, "formation_energy_eV_per_atom": -3.865, "structure_is_from": "our own calculations"}], "energy_above_that_mixture_meV_per_atom": -9}, "structure": {"cell": {"a": 4.405, "c": 23.839}, "sites": [["Cs", "4e", 0, 0, 0.194], ["Sr", "2a", 0, 0, 0], ["Pa", "4e", 0, 0, 0.4091], ["O", "2b", 0, 0, 0.5], ["O", "4e", 0, 0, 0.324], ["O", "8g", 0, 0.5, 0.0782]], "relaxed_in": "r²SCAN", "before_relaxation": {"source": "a calculated one from the Alexandria database", "space_group": "I4/mmm", "cell": {"a": 4.433, "c": 24.145}, "sites": [["Cs", "4e", 0, 0, 0.1936], ["Sr", "2a", 0, 0, 0], ["Pa", "4e", 0, 0, 0.4098], ["O", "2b", 0, 0, 0.5], ["O", "4e", 0, 0, 0.3251], ["O", "8g", 0, 0.5, 0.0782]]}}, "notes_on_the_results": {"notes": ["Through its 12 O, Sr shares faces with 4 Sr and 8 Pa, and corners with 4 Sr. Through its 6 O, Pa shares faces with 4 Sr, and corners with 5 Pa (Pa–O–Pa 164 to 180°). That count leaves out Cs.", "Another structure of this formula, one built by analogy with a form of Cs₂SrNb₂O₇, in space group Imm2, is level with the crystal, and has nearly the same volume.", "No moments survive from a start with parallel spins.", "The band gap is direct, at the zone-boundary point k = (0, 0, 1). The conduction bands are as low at Γ, to within 0.01 eV. Here k is in the reciprocal axes of the conventional cell."]}, "run_times": {"relaxation_and_ground_state": ["The learned potential PET-MAD, first guess at the structure, which DFT may not use (12 atoms): 13 s on 4 vCPUs (AMD EPYC).", "r²SCAN single point, 3 runs (12 atoms): from 8 s (25 k-points) to 19 s (243 k-points) on 4 vCPUs (Intel Xeon), summing to 46 s.", "r²SCAN relaxation (12 atoms, 49 k-points, 7 steps): 23 s on 4 vCPUs (Intel Xeon).", "r²SCAN single point with band energies, 2 runs (12 atoms, 49 k-points): 13 s (bands at 15 k-points) and 20 s (bands at 47 k-points) on 4 vCPUs (Intel Xeon).", "r²SCAN+SOC single point with band energies (12 atoms, 25 k-points, bands at 9 k-points): 35 s on 4 vCPUs (Intel Xeon).", "r²SCAN+SOC single point with band energies (12 atoms, 25 k-points, with a search for the band edges over many further k-points): 12 s on 16 vCPUs (Intel Xeon).", "Together these used 13 vCPU-minutes."]}}